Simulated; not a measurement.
{"series": "dissociative adsorption, as the site's atoms change (reaction: SiH₂Cl₂(g) → SiHCl₂* + H*; crystal: Ge; face: (001)-2×1; cover of the other sites: none; site: neighbouring atoms of two dimers in one row)", "what_changes": "the site's atoms", "about": "These values are gathered from the members' own records, and the series may have further members that aren't given here. A pair of members is compared in the methods that have both. The methods disagree on it if two put it in opposite orders, each by more than any stated margin, and it's otherwise too close to tell if one is within that margin. Signs are counted likewise. A percentage is null where the mean size is within the margin. Agreement between methods doesn't show that they're right.", "quantities": [{"quantity": "the barrier from the lowest earlier minimum on the surface to the saddle, in eV", "methods_and_checks": ["Plane-wave PAW DFT on slabs in the DFT code, with no zero-point terms. A learned potential proposed the structures, r²SCAN+rVV10 converged them, and any other method is a single point on those. This sort of step missed our check against measurements. Against 3 measured activation energies of hydrides' and HCl's sticking on Si(001) and Ge(001), with zero-point terms added and the lowest of our mechanisms for each, r²SCAN+rVV10 was off by 0.33 eV on average (98% of their mean size), and too low in each. On the same structures the error was 0.26 eV (77%) in HSE06-D3(BJ), 0.21 eV (62%) in rev-vdW-DF2, 0.19 eV (57%) in RPBE. An apparent activation energy of sticking is only a rough measure of the saddle's energy from the gas. RPBE has no dispersion term, so can put a state that dispersion binds, as it does a large adsorbed molecule, far too high. The methods' agreement is therefore also counted without it."], "members": [{"member": "at neighbouring atoms of two dimers in one row (bare Ge and bare Ge)", "r²SCAN+rVV10": 0.52, "HSE06-D3(BJ)": 0.64, "rev-vdW-DF2": 0.5, "RPBE": 0.28}, {"member": "at neighbouring atoms of two dimers in one row (bare Ge and bare Sn)", "r²SCAN+rVV10": 0.53, "HSE06-D3(BJ)": 0.68, "rev-vdW-DF2": 0.58, "RPBE": 0.51}], "agreement": {"margin": 0.03, "all methods but RPBE": {"on_each_member's_sign": {"agree": 2, "disagree": 0}, "on_each_pair's_order": {"agree": 0, "disagree": 0, "too_close_to_tell": 1}}, "all methods": {"on_each_member's_sign": {"agree": 2, "disagree": 0}, "on_each_pair's_order": {"agree": 0, "disagree": 0, "too_close_to_tell": 1}}, "HSE06-D3(BJ) against r²SCAN+rVV10": {"on_each_member's_sign": {"agree": 2, "disagree": 0}, "on_each_pair's_order": {"agree": 0, "disagree": 0, "too_close_to_tell": 1}, "mean_difference": 0.135, "mean_absolute_difference_as_percent_of_the_mean_size": 25.7, "mean_absolute_difference_in_changes_between_members_as_percent_of_their_mean_size": null}, "rev-vdW-DF2 against r²SCAN+rVV10": {"on_each_member's_sign": {"agree": 2, "disagree": 0}, "on_each_pair's_order": {"agree": 0, "disagree": 0, "too_close_to_tell": 1}, "mean_difference": 0.015, "mean_absolute_difference_as_percent_of_the_mean_size": 6.7, "mean_absolute_difference_in_changes_between_members_as_percent_of_their_mean_size": null}, "RPBE against r²SCAN+rVV10": {"on_each_member's_sign": {"agree": 2, "disagree": 0}, "on_each_pair's_order": {"agree": 0, "disagree": 0, "too_close_to_tell": 1}, "mean_difference": -0.13, "mean_absolute_difference_as_percent_of_the_mean_size": 24.8, "mean_absolute_difference_in_changes_between_members_as_percent_of_their_mean_size": null}}}, {"quantity": "the largest rise on the whole way from the reactants to the products, any desorption included, in eV", "methods_and_checks": ["Plane-wave PAW DFT on slabs in the DFT code, with no zero-point terms. A learned potential proposed the structures, r²SCAN+rVV10 converged them, and any other method is a single point on those. This sort of step missed our check against measurements. Against 3 measured activation energies of hydrides' and HCl's sticking on Si(001) and Ge(001), with zero-point terms added and the lowest of our mechanisms for each, r²SCAN+rVV10 was off by 0.33 eV on average (98% of their mean size), and too low in each. On the same structures the error was 0.26 eV (77%) in HSE06-D3(BJ), 0.21 eV (62%) in rev-vdW-DF2, 0.19 eV (57%) in RPBE. An apparent activation energy of sticking is only a rough measure of the saddle's energy from the gas. RPBE has no dispersion term, so can put a state that dispersion binds, as it does a large adsorbed molecule, far too high. The methods' agreement is therefore also counted without it."], "members": [{"member": "at neighbouring atoms of two dimers in one row (bare Ge and bare Ge)", "r²SCAN+rVV10": 0.52, "HSE06-D3(BJ)": 0.64, "rev-vdW-DF2": 0.5, "RPBE": 0.68}, {"member": "at neighbouring atoms of two dimers in one row (bare Ge and bare Sn)", "r²SCAN+rVV10": 0.53, "HSE06-D3(BJ)": 0.68, "rev-vdW-DF2": 0.58, "RPBE": 0.84}], "agreement": {"margin": 0.03, "all methods but RPBE": {"on_each_member's_sign": {"agree": 2, "disagree": 0}, "on_each_pair's_order": {"agree": 0, "disagree": 0, "too_close_to_tell": 1}}, "all methods": {"on_each_member's_sign": {"agree": 2, "disagree": 0}, "on_each_pair's_order": {"agree": 0, "disagree": 0, "too_close_to_tell": 1}}, "HSE06-D3(BJ) against r²SCAN+rVV10": {"on_each_member's_sign": {"agree": 2, "disagree": 0}, "on_each_pair's_order": {"agree": 0, "disagree": 0, "too_close_to_tell": 1}, "mean_difference": 0.135, "mean_absolute_difference_as_percent_of_the_mean_size": 25.7, "mean_absolute_difference_in_changes_between_members_as_percent_of_their_mean_size": null}, "rev-vdW-DF2 against r²SCAN+rVV10": {"on_each_member's_sign": {"agree": 2, "disagree": 0}, "on_each_pair's_order": {"agree": 0, "disagree": 0, "too_close_to_tell": 1}, "mean_difference": 0.015, "mean_absolute_difference_as_percent_of_the_mean_size": 6.7, "mean_absolute_difference_in_changes_between_members_as_percent_of_their_mean_size": null}, "RPBE against r²SCAN+rVV10": {"on_each_member's_sign": {"agree": 2, "disagree": 0}, "on_each_pair's_order": {"agree": 0, "disagree": 0, "too_close_to_tell": 1}, "mean_difference": 0.235, "mean_absolute_difference_as_percent_of_the_mean_size": 44.8, "mean_absolute_difference_in_changes_between_members_as_percent_of_their_mean_size": null}}}, {"quantity": "the saddle's energy from the gas, in eV", "methods_and_checks": ["Plane-wave PAW DFT on slabs in the DFT code, with no zero-point terms. A learned potential proposed the structures, r²SCAN+rVV10 converged them, and any other method is a single point on those. This sort of step missed our check against measurements. Against 3 measured activation energies of hydrides' and HCl's sticking on Si(001) and Ge(001), with zero-point terms added and the lowest of our mechanisms for each, r²SCAN+rVV10 was off by 0.33 eV on average (98% of their mean size), and too low in each. On the same structures the error was 0.26 eV (77%) in HSE06-D3(BJ), 0.21 eV (62%) in rev-vdW-DF2, 0.19 eV (57%) in RPBE. An apparent activation energy of sticking is only a rough measure of the saddle's energy from the gas. RPBE has no dispersion term, so can put a state that dispersion binds, as it does a large adsorbed molecule, far too high. The methods' agreement is therefore also counted without it."], "members": [{"member": "at neighbouring atoms of two dimers in one row (bare Ge and bare Ge)", "r²SCAN+rVV10": -0.02, "HSE06-D3(BJ)": -0.07, "rev-vdW-DF2": 0.07, "RPBE": 0.68}, {"member": "at neighbouring atoms of two dimers in one row (bare Ge and bare Sn)", "r²SCAN+rVV10": 0.15, "HSE06-D3(BJ)": 0.12, "rev-vdW-DF2": 0.24, "RPBE": 0.84}], "agreement": {"margin": 0.03, "all methods but RPBE": {"on_each_member's_sign": {"agree": 1, "disagree": 1}, "on_each_pair's_order": {"agree": 1, "disagree": 0}}, "all methods": {"on_each_member's_sign": {"agree": 1, "disagree": 1}, "on_each_pair's_order": {"agree": 1, "disagree": 0}}, "HSE06-D3(BJ) against r²SCAN+rVV10": {"on_each_member's_sign": {"agree": 1, "disagree": 0, "too_close_to_tell": 1}, "on_each_pair's_order": {"agree": 1, "disagree": 0}, "mean_difference": -0.04, "mean_absolute_difference_as_percent_of_the_mean_size": 47.1, "mean_absolute_difference_in_changes_between_members_as_percent_of_their_mean_size": 11.8}, "rev-vdW-DF2 against r²SCAN+rVV10": {"on_each_member's_sign": {"agree": 1, "disagree": 0, "too_close_to_tell": 1}, "on_each_pair's_order": {"agree": 1, "disagree": 0}, "mean_difference": 0.09, "mean_absolute_difference_as_percent_of_the_mean_size": 105.9, "mean_absolute_difference_in_changes_between_members_as_percent_of_their_mean_size": 0.0}, "RPBE against r²SCAN+rVV10": {"on_each_member's_sign": {"agree": 1, "disagree": 0, "too_close_to_tell": 1}, "on_each_pair's_order": {"agree": 1, "disagree": 0}, "mean_difference": 0.695, "mean_absolute_difference_as_percent_of_the_mean_size": 817.6, "mean_absolute_difference_in_changes_between_members_as_percent_of_their_mean_size": 5.9}}}, {"quantity": "the adsorption energy, in eV", "methods_and_checks": ["Plane-wave PAW DFT on slabs in the DFT code, with no zero-point terms. A learned potential proposed the structures, r²SCAN+rVV10 converged them, and any other method is a single point on those. This sort of step missed our check against measurements. Against 3 measured activation energies of hydrides' and HCl's sticking on Si(001) and Ge(001), with zero-point terms added and the lowest of our mechanisms for each, r²SCAN+rVV10 was off by 0.33 eV on average (98% of their mean size), and too low in each. On the same structures the error was 0.26 eV (77%) in HSE06-D3(BJ), 0.21 eV (62%) in rev-vdW-DF2, 0.19 eV (57%) in RPBE. An apparent activation energy of sticking is only a rough measure of the saddle's energy from the gas. RPBE has no dispersion term, so can put a state that dispersion binds, as it does a large adsorbed molecule, far too high. The methods' agreement is therefore also counted without it."], "members": [{"member": "at neighbouring atoms of two dimers in one row (bare Ge and bare Ge)", "r²SCAN+rVV10": -0.53, "HSE06-D3(BJ)": -0.71, "rev-vdW-DF2": -0.43, "RPBE": 0.39}, {"member": "at neighbouring atoms of two dimers in one row (bare Ge and bare Sn)", "r²SCAN+rVV10": -0.38, "HSE06-D3(BJ)": -0.56, "rev-vdW-DF2": -0.33, "RPBE": 0.33}], "agreement": {"margin": 0.03, "all methods but RPBE": {"on_each_member's_sign": {"agree": 2, "disagree": 0}, "on_each_pair's_order": {"agree": 1, "disagree": 0}}, "all methods": {"on_each_member's_sign": {"agree": 0, "disagree": 2}, "on_each_pair's_order": {"agree": 0, "disagree": 1}}, "HSE06-D3(BJ) against r²SCAN+rVV10": {"on_each_member's_sign": {"agree": 2, "disagree": 0}, "on_each_pair's_order": {"agree": 1, "disagree": 0}, "mean_difference": -0.18, "mean_absolute_difference_as_percent_of_the_mean_size": 39.6, "mean_absolute_difference_in_changes_between_members_as_percent_of_their_mean_size": 0.0}, "rev-vdW-DF2 against r²SCAN+rVV10": {"on_each_member's_sign": {"agree": 2, "disagree": 0}, "on_each_pair's_order": {"agree": 1, "disagree": 0}, "mean_difference": 0.075, "mean_absolute_difference_as_percent_of_the_mean_size": 16.5, "mean_absolute_difference_in_changes_between_members_as_percent_of_their_mean_size": 33.3}, "RPBE against r²SCAN+rVV10": {"on_each_member's_sign": {"agree": 0, "disagree": 2}, "on_each_pair's_order": {"agree": 0, "disagree": 1}, "mean_difference": 0.815, "mean_absolute_difference_as_percent_of_the_mean_size": 179.1, "mean_absolute_difference_in_changes_between_members_as_percent_of_their_mean_size": 140.0}}}, {"quantity": "the reaction energy, in eV", "methods_and_checks": ["Plane-wave PAW DFT on slabs in the DFT code, with no zero-point terms. A learned potential proposed the structures, r²SCAN+rVV10 converged them, and any other method is a single point on those. This sort of step missed our check against measurements. Against 3 measured activation energies of hydrides' and HCl's sticking on Si(001) and Ge(001), with zero-point terms added and the lowest of our mechanisms for each, r²SCAN+rVV10 was off by 0.33 eV on average (98% of their mean size), and too low in each. On the same structures the error was 0.26 eV (77%) in HSE06-D3(BJ), 0.21 eV (62%) in rev-vdW-DF2, 0.19 eV (57%) in RPBE. An apparent activation energy of sticking is only a rough measure of the saddle's energy from the gas. RPBE has no dispersion term, so can put a state that dispersion binds, as it does a large adsorbed molecule, far too high. The methods' agreement is therefore also counted without it."], "members": [{"member": "at neighbouring atoms of two dimers in one row (bare Ge and bare Ge)", "r²SCAN+rVV10": -1.53, "HSE06-D3(BJ)": -1.63, "rev-vdW-DF2": -1.2, "RPBE": -0.57}, {"member": "at neighbouring atoms of two dimers in one row (bare Ge and bare Sn)", "r²SCAN+rVV10": -1.13, "HSE06-D3(BJ)": -1.26, "rev-vdW-DF2": -0.85, "RPBE": -0.17}], "agreement": {"margin": 0.03, "all methods but RPBE": {"on_each_member's_sign": {"agree": 2, "disagree": 0}, "on_each_pair's_order": {"agree": 1, "disagree": 0}}, "all methods": {"on_each_member's_sign": {"agree": 2, "disagree": 0}, "on_each_pair's_order": {"agree": 1, "disagree": 0}}, "HSE06-D3(BJ) against r²SCAN+rVV10": {"on_each_member's_sign": {"agree": 2, "disagree": 0}, "on_each_pair's_order": {"agree": 1, "disagree": 0}, "mean_difference": -0.115, "mean_absolute_difference_as_percent_of_the_mean_size": 8.6, "mean_absolute_difference_in_changes_between_members_as_percent_of_their_mean_size": 7.5}, "rev-vdW-DF2 against r²SCAN+rVV10": {"on_each_member's_sign": {"agree": 2, "disagree": 0}, "on_each_pair's_order": {"agree": 1, "disagree": 0}, "mean_difference": 0.305, "mean_absolute_difference_as_percent_of_the_mean_size": 22.9, "mean_absolute_difference_in_changes_between_members_as_percent_of_their_mean_size": 12.5}, "RPBE against r²SCAN+rVV10": {"on_each_member's_sign": {"agree": 2, "disagree": 0}, "on_each_pair's_order": {"agree": 1, "disagree": 0}, "mean_difference": 0.96, "mean_absolute_difference_as_percent_of_the_mean_size": 72.2, "mean_absolute_difference_in_changes_between_members_as_percent_of_their_mean_size": 0.0}}}]}